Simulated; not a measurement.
{"formula": "Cs2RbMgBr5", "space_group": "Immm", "property": "band gap", "method": {"name": "HSE06, without phonons or spin–orbit coupling, but for the values that name the coupling", "program": "dft"}, "values": {"band_gap_eV": 4.91, "gap_type": "direct", "valence_top_at": "Γ", "conduction_bottom_at": "Γ", "least_direct_gap_eV": 4.91, "band_gap_with_spin_orbit_eV": 4.88}, "structure": {"cell": {"a": 5.221, "b": 7.768, "c": 16.758}, "sites": [["Cs", "4i", 0, 0, 0.2908], ["Rb", "2b", 0, 0.5, 0.5], ["Mg", "2d", 0.5, 0, 0.5], ["Br", "2c", 0.5, 0.5, 0], ["Br", "8l", 0, 0.2516, 0.1131]], "relaxed_in": "r²SCAN+rVV10", "starting_structure": "a calculated one from the Alexandria database"}, "ground_state": {"method": "r²SCAN+rVV10", "program": "dft", "energy_above_hull_meV_per_atom": 51, "band_gap_eV": 4.25, "magnetic_order": "none"}, "notes_on_the_results": {"notes": ["The gap with spin–orbit coupling is HSE06's, less the 0.03 eV that the coupling takes from the gap in r²SCAN on this structure."], "on_the_method": {"known_error": "In our tests on ten ionic halides to which it gave 4 to 6 eV, HSE06 was 1.1 to 2.6 eV narrower than the measured band gap."}}, "run_times": {"this_property": ["HSE06 single point with band energies (9 atoms, 16 k-points, bands at 3 k-points): 13 s on 16 vCPUs (Intel Xeon).", "r²SCAN single point, 2 runs (9 atoms): 7 s (24 k-points) and 13 s (135 k-points) on 4 vCPUs (Intel Xeon).", "r²SCAN single point with band energies, 2 runs (9 atoms, 24 k-points): 7 s (bands at 4 k-points) and 15 s (bands at 47 k-points) on 4 vCPUs (Intel Xeon).", "r²SCAN+SOC single point with band energies (9 atoms, 24 k-points, with a search for the band edges over many further k-points): 12 s on 16 vCPUs (Intel Xeon).", "Together these used 9.5 vCPU-minutes.", "Of these, the runs added for a study of the band edges with spin–orbit coupling (methods run: r²SCAN, r²SCAN+SOC) used 6.0 vCPU-minutes.", "A calculation may also rest on runs that weren't added for it."]}}